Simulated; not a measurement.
{"formula": "La2Sn5", "space_group": "Cmmm", "property": "surface energy and work function", "of": {"face": "(0 1 0)", "termination": "Sn, with La at 0.80 Å beneath it as cut"}, "method": {"name": "r²SCAN on a slab", "program": "dft", "known_error": "In our r²SCAN tests, work functions were 0.2 eV too low on average and up to 0.7 (37 faces of 16 crystals), and five elements' mean surface energies within 21% of measurement; compounds' are untested."}, "notes": ["The surface stress is rough: in our test on one face of a metal, it went from 0.8 to 1.9 N/m with the mesh and the thickness.", "The cut breaks 18.3 La–Sn (3.61 Å) and 9.1 Sn–Sn (3.02 Å) bonds per nm², for the two new faces together.", "The slab is bare and stoichiometric. A learned potential (PET-OMat) chose its cut and starting positions, from which r²SCAN relaxed it. A reconstruction may have been missed, and no other thickness was tried.", "The values leave out spin–orbit coupling."], "caution": "The crystal's structure or ground state is in some doubt; see the notes after the results.", "values": {"surface_energy_J_per_m2": 0.78, "work_function_eV": 3.33, "tensile_surface_stress_averaged_over_directions_N_per_m": -1.4, "outer_atoms_move_out_from_slab_middle_A": {"Sn": -0.73}}, "structure": {"cell": {"a": 4.64, "b": 36.477, "c": 4.716}, "sites": [["La", "4i", 0, 0.2985, 0], ["La", "4i", 0, 0.4326, 0], ["Sn", "2a", 0, 0, 0], ["Sn", "2c", 0.5, 0, 0.5], ["Sn", "4i", 0, 0.1358, 0], ["Sn", "4j", 0, 0.0729, 0.5], ["Sn", "4j", 0, 0.2234, 0.5], ["Sn", "4j", 0, 0.3638, 0.5]], "relaxed_in": "r²SCAN", "starting_structure": "a measured one from the Crystallography Open Database", "slab": {"atoms": 14, "thickness_A": 18.2, "surface_cell": {"a": 4.64, "b": 4.72, "gamma": 90.0}}}, "ground_state": {"method": "r²SCAN", "program": "dft", "energy_above_hull_meV_per_atom": 0, "magnetic_order": "none"}, "notes_on_the_results": {"notes": ["The remaining notes are on the crystal's structure and ground state.", "Learned potentials relaxed some other structures of this formula and put them higher, and DFT didn't calculate them, so one may still be lower."]}, "run_times": {"this_property": ["The learned potential PET-OMat, first guess at the structure, which DFT may not use (14 atoms): 9 s on 4 vCPUs (AMD EPYC).", "The learned potential PET-OMat, screening and relaxations of candidate slabs, 3 runs (at most 112 atoms): from 37 s (1 face) to 4.3 min (15 faces) on 16 vCPUs, summing to 5.6 min.", "r²SCAN relaxation in a fixed cell, 3 runs (cell with vacuum): from 23 s (14 atoms, 64 k-points, 5 steps) to 2.5 min (56 atoms, 12 k-points, 6 steps) on 16 vCPUs (AMD EPYC), summing to 4.5 min.", "r²SCAN single point, 6 runs: from 25 s (14 atoms, 144 k-points, cell with vacuum) to 2.3 min (56 atoms, 27 k-points, cell with vacuum) on 16 vCPUs (AMD EPYC), summing to 6.8 min.", "Together these used 4.5 vCPU-hours.", "These runs were for 3 cuts of its faces together."]}}